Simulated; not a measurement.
{"formula": "BaRh2InGa", "space_group": "P4/nmm", "property": "plasma frequency and Fermi velocity", "method": {"name": "r²SCAN", "program": "The DFT code and BoltzTraP2 26.3.1", "known_error": "In our tests on 28 metals, its plasma frequencies missed the measured ones by 13% in the median and were mostly too high, most of all in the magnets Fe and FeSn, at 1.7 and 2.6 times the measured."}, "notes": ["BoltzTraP2 interpolated the bands from 252 irreducible k-points. The sums over the Fermi surface are at 300 K, without spin–orbit coupling. The plasma frequency is Drude's, unscreened. All electrons are taken to have one mean free path λ, which isn't calculated. Correlations that make electrons heavier are left out."], "values": {"plasma_frequency_eV": 3.0, "rms_fermi_velocity_1e5_m_per_s": 3.89, "resistivity_times_mean_free_path_1e-16_ohm_m2": 23.2, "lowest_plasma_frequency_eV": 1.99, "highest_plasma_frequency_eV": 3.39, "resistivity_times_mean_free_path_along_best_axis_1e-16_ohm_m2": 18.4, "resistivity_times_mean_free_path_along_worst_axis_1e-16_ohm_m2": 48.5}, "structure": {"origin_choice": 2, "cell": {"a": 4.477, "c": 10.755}, "sites": [["Ba", "2c", 0.25, 0.25, 0.2312], ["Rh", "2a", 0.75, 0.25, 0], ["Rh", "2c", 0.25, 0.25, 0.6459], ["In", "2b", 0.75, 0.25, 0.5], ["Ga", "2c", 0.25, 0.25, 0.8921]], "relaxed_in": "r²SCAN", "starting_structure": "a calculated one from the Open Quantum Materials Database"}, "ground_state": {"method": "r²SCAN", "program": "dft", "energy_above_hull_meV_per_atom": 43, "magnetic_order": "none"}, "notes_on_the_results": {"notes": ["The plasma frequency is 3.39 eV in the ab plane and 1.99 along c, with a root mean square of 3.00. On their own k-mesh, these sums have 0.49 states per eV and atom at the Fermi level.", "The resistivity times λ is 18.4 × 10⁻¹⁶ Ω m² in the ab plane and 48.5 along c, with a harmonic mean of 23.2."]}, "run_times": {"this_property": ["r²SCAN single point with band energies (10 atoms, 196 k-points, bands at 50 k-points): 20 s on 4 vCPUs (AMD EPYC).", "r²SCAN single point with band energies, 4 runs (10 atoms, 196 k-points): from 11 s (bands at 105 k-points) to 20 s (bands at 320 k-points) on 16 vCPUs (AMD EPYC), summing to 60 s.", "BoltzTraP2, band interpolation and Boltzmann transport, 3 runs (10 atoms, 8 bands): from 3 s (105 irreducible k-points) to 4 s (252 irreducible k-points) on 4 vCPUs (AMD EPYC), summing to 11 s.", "Together these used 18 vCPU-minutes."]}}